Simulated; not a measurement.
{"property": "how strain changes a point defect's energies", "host": "B20 CoSi", "formula": "CoSi", "defect": "Hf on a site of Co", "symbol": "Hf_Co", "method": "Plane-wave PAW DFT, in a supercell of 128 sites with 4×4×4 k-points, Methfessel–Paxton smearing of 0.2 eV and the defect's own symmetry, at 0 K and without vibrations, dispersion or spin–orbit coupling. It started on that site and was rattled and relaxed, and no other site was searched. PBEsol relaxed the atoms to 0.005 eV/Å without strain, and to 0.01 at each strain of the series. r²SCAN and RPBE each moved the atoms again, without strain. Each method has its own lattice and elastic constants, and its cutoff's middle is 390 eV in PBEsol, 570 eV in r²SCAN and 390 eV in RPBE. Each relaxed cell was searched for lower electronic states of that symmetry. A strained one starts from the unstrained structure and magnetic order, so another form may come lower under strain. Dipoles come from the stress less the perfect supercell's, averaged over the defect's own symmetry.", "known_error": "On about 4×4×4 k-points the main method (PBEsol, or RPBE in Fe, Co and Ni) missed 63 measured volumes of solutes and vacancies in elemental metals by just over 25% of their mean size on average, with every clear sign right, which narrowly fails a mark that was set beforehand. It was worst in iron and for both vacancies that were checked, whose contractions came out about twice the measured ones. No compound was checked. The series' departures from straight lines depend on the k-mesh, and are unsure.", "definitions": "Strain and stress are positive in tension. The conventional cell's a lies along x and its b in the plane of x and y, and tensors are listed as xx, yy, zz, yz, xz and xy. The elastic dipole is minus the formation energy's slope in the strain, with the atoms' chemical potentials fixed. The relaxation volume is that energy's slope in the pressure, where 1 Å³ is 6.24 meV/GPa. It's the crystal's change of volume at a fixed number of sites. An atom's listed neighbours are only its nearest, and may leave out bonds that are over about a tenth longer. Under biaxial strain the crystal is a film on the named plane with a free face, and under uniaxial stress a bar along the named direction with free sides, both by linear elasticity.", "notes": [], "host_crystal": {"space_group": "P2_13", "a_b_c_Å": {"PBEsol": [4.385, 4.385, 4.385], "r²SCAN": [4.382, 4.382, 4.382], "RPBE": [4.458, 4.458, 4.458]}, "volume_per_atom_Å3": {"PBEsol": 10.54, "r²SCAN": 10.52, "RPBE": 11.08}, "bulk_modulus_GPa": {"PBEsol": 241, "r²SCAN": 246, "RPBE": 208}, "elastic_constants_in_PBEsol_GPa": {"C11": 406, "C12": 159, "C44": 131}}, "structure_in_PBEsol": {"point_group_within_0.04_Å": "3", "in_words": "One Hf has 7 Si at 2.49 to 2.62 Å and 6 Co at 2.60 to 2.70 Å, and lies on a site of Co, which in the perfect crystal has 7 neighbours at a mean 2.35 Å.", "nearest_atoms_Å": ["Hf 0.00 0.00 0.00", "Si -1.44 -1.44 -1.44", "Si 0.03 0.88 -2.38", "Si 0.88 -2.38 0.03", "Si -2.38 0.03 0.88", "Co 2.09 0.90 -1.25", "Co 0.90 -1.25 2.09", "Co -1.25 2.09 0.90", "Si 2.44 0.04 0.95", "Si 0.04 0.95 2.44", "Si 0.95 2.44 0.04", "Co 0.89 -1.31 -2.18", "Co -2.18 0.89 -1.31", "Co -1.31 -2.18 0.89"]}, "Bader_charges_and_volumes_in_PBEsol": "Hf +1.23 e and 11.6 Å³; the perfect host's Co -0.54 e and 11.1 Å³; the perfect host's Si +0.54 e and 10.0 Å³", "elastic_dipole_eV": {"PBEsol": [23.7, 23.7, 23.7, 2.4, 2.4, 2.4], "r²SCAN": [25.3, 25.3, 25.3, 2.2, 2.2, 2.2], "RPBE": [22.1, 22.1, 22.1, 2.1, 2.1, 2.1]}, "relaxation_volume_Å3": {"PBEsol": 15.7, "r²SCAN": 16.5, "RPBE": 17.0}, "slopes_of_the_formation_energy": {"meV_per_%_of_biaxial_strain": {"(0 0 1)": {"PBEsol": -288, "r²SCAN": -313, "RPBE": -266}}, "meV_per_%_of_strain_under_uniaxial_stress": {"[1 0 0]": {"PBEsol": -104, "r²SCAN": -113, "RPBE": -95}}}, "agreement_of_the_methods": "Each of the defect's volumes and slopes has 3 methods. Of the 3 that aren't close to zero, they agree on every sign, and their range is a median 15% of the largest size. With PBEsol on 6×6×6 k-points, the relaxation volume of the defect is 15.7 Å³ against 15.7, which differs by 0% of the host's volume per atom. Its dipole's components change by up to 0.0 eV and its principal values by 0.0, of at most 28.5.", "series_in_PBEsol": {"hydrostatic_pressure": {"volume_change_%": [-1.5, 0.0, 1.5], "pressure_GPa": [3.76, 0.0, -3.48], "defect": {"change_in_formation_energy_meV": [362, 0, -350], "mean_distance_from_Hf_to_its_7_nearest_Si_Å": [2.55, 2.565, 2.58]}}, "biaxial_strain_on_(0 0 1)": {"strain_%": [-2.0, -1.0, 0.0, 1.0, 2.0], "stress_GPa": [-9.63, -4.6, 0.0, 4.21, 8.05], "volume_change_per_unit_strain": 1.22, "defect": {"change_in_formation_energy_meV": [604, 296, 0, -281, -548], "mean_distance_from_Hf_to_its_7_nearest_Si_Å": [2.542, 2.553, 2.565, 2.577, 2.589]}}, "uniaxial_stress_along_[1 0 0]": {"strain_%": [-1.0, 0.0, 1.0], "stress_GPa": [-3.31, 0.0, 3.02], "volume_change_per_unit_strain": 0.44, "defect": {"change_in_formation_energy_meV": [106, 0, -101], "mean_distance_from_Hf_to_its_7_nearest_Si_Å": [2.561, 2.565, 2.569]}}}, "run_times": ["PBEsol relaxation, in the DFT code (128 atoms): 38 s on 32 vCPUs (AMD EPYC).", "PBEsol relaxation and search for lower states of the perfect supercell, in the DFT code, 2 runs (128 atoms): 75 to 254 s each on 32 vCPUs (AMD EPYC, Intel Xeon).", "PBEsol relaxation and search for lower states, in the DFT code, 2 runs (128 atoms): 335 to 791 s each on 32 vCPUs (Intel Xeon).", "PBEsol relaxations and searches for lower states under strain of the perfect supercell, in the DFT code, 3 runs (128 atoms): 165 to 366 s each on 32 vCPUs (AMD EPYC).", "PBEsol relaxations and searches for lower states under strain, in the DFT code, 3 runs (128 atoms): 546 to 2,886 s each on 32 vCPUs (AMD EPYC, Intel Xeon).", "r²SCAN relaxation and search for lower states of the perfect supercell, in the DFT code (128 atoms): 139 s on 32 vCPUs (AMD EPYC).", "r²SCAN relaxation and search for lower states, in the DFT code (128 atoms): 1,226 s on 32 vCPUs (Intel Xeon).", "RPBE relaxation and search for lower states of the perfect supercell, in the DFT code (128 atoms): 73 s on 32 vCPUs (AMD EPYC).", "RPBE relaxation and search for lower states, in the DFT code (128 atoms): 336 s on 32 vCPUs (Intel Xeon)."]}